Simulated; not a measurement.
{"formula": "BaAu4As3", "space_group": "P4/mmm", "property": "optical response and colour of a metal", "method": {"name": "r²SCAN", "program": "dft", "known_error": "In our tests on 21 metals, its reflectance near 633 nm missed the measured one by 4 percentage points in the median, but by 19 to 28 in copper, TiN and AuAl₂, and in an earlier test by 38 in VN."}, "notes": ["The spectrum is that of independent particles, without local fields or spin–orbit coupling. The free electrons' damping isn't calculated, but taken as 0.1 eV. The transitions between bands are smeared by 0.1 eV, and their lifetimes, which would smooth peaks and dips, are left out.", "A reflectance is a flat surface's at normal incidence, and the colour is that of its mirror reflection in daylight. They and ε are means over polarisations. The film is free-standing and has that mean ε, and the sunlight is AM1.5G. The sphere is far smaller than the wavelength, and a value for a range is a mean over photon energy. The dip is the lowest clear local minimum from 390 to 750 nm, and its place is only rough.", "r²SCAN puts the filled d bands of Au too high, so any transitions from them begin too low, in a true metal by some tenths of an eV.", "The lowest plasmon is taken as the first energy at which ε₁ rises through zero with an ε₂ under 2, or under 5 if that zero is sharp. The strongest peak of energy loss can lie far higher. Over 8 eV ε₁ often grazes zero, so the plasmon can be many eV wide, and another zero could have counted. Its energy hasn't been tested against measurement."], "structure": {"cell": {"a": 4.702, "c": 8.017}, "sites": [["Ba", "1a", 0, 0, 0], ["Au", "4i", 0, 0.5, 0.3198], ["As", "1b", 0, 0, 0.5], ["As", "2h", 0.5, 0.5, 0.1588]], "relaxed_in": "r²SCAN", "starting_structure": "a calculated one from the Alexandria database"}, "values": {"unscreened_plasma_energy_of_free_electrons_eV": 3.63, "least_unscreened_plasma_energy_over_polarisations_eV": 3.26, "polarisation_of_plasmon_and_onset": "across c", "lowest_plasmon_eV": 12.83, "interband_onset_eV": null, "reflectance_percent": {"450 nm": 52, "550 nm": 53, "633 nm": 51, "650 nm": 51}, "permittivity_at_633_nm": {"ε1": 1.7, "ε2": 20}, "dip_in_reflectance": {"wavelength_nm": 700, "reflectance_percent": 50}, "interband_ε2": {"0.5 eV": 44, "0.75 eV": 32, "1 eV": 22, "1.25 eV": 19, "1.5 eV": 21, "2 eV": 19, "3 eV": 10, "5 eV": 6.0}, "colour_CIELAB": {"L*": 78, "a*": -3, "b*": 0, "C*": 3}, "sunlight_absorbed_by_an_opaque_piece_percent": 46, "daylight_through_a_10_nm_film_percent": 23, "width_of_hyperbolic_range_eV": 0.0, "absorption_of_a_small_sphere_in_water_um2_per_um3": {"400 to 700 nm": 17, "700 to 1350 nm": 6.3}, "mean_interband_ε2_from_800_to_2500_nm": 26}, "ground_state": {"method": "r²SCAN", "program": "dft", "energy_above_hull_meV_per_atom": 152, "magnetic_order": "none"}, "notes_on_the_results": {"notes": ["The free electrons' plasma energy is 3.63 eV (3.8 across c and 3.3 along c). The plasmon is given for light polarised across c, where the crystal conducts best. That polarisation's ε₁ first rises through zero at 1.14 eV, but with an ε₂ of 20 that is too damped to count as a plasmon. The lowest zero that is sharp, or has little loss, is the plasmon at 12.83 eV.", "For light polarised across c, the ε₂ of the transitions between bands is already over 1 at 0.3 eV, the lowest energy that is looked at, so no onset is given. A clear window, in which it stays under 1 just above the plasmon, is looked for only where the plasmon lies under 5 eV.", "At 633 nm, by axis, ε is 5.0 + 16i across c and −4.8 + 27i along c. Depending on the polarisation, it reflects 46% across c and 62% along c, a contrast of 15 points by the unrounded values.", "The absorption of a small sphere of it in water has no strong, clear peak between 0.5 and 5 eV, but rises to 67 μm² per μm³ by 5 eV. The sphere's plasmon needs ε₁ near −3.5 and a small ε₂.", "From 4.79 eV to 5.56 eV, ε₁ is negative for one polarisation and positive for another, and that is the widest of several such stretches. But to count as hyperbolic it has to be larger in size than ε₂ in both, and no such range is 0.05 eV wide. Within that stretch it comes nearest at 4.95 eV, where ε is −0.87 + 6.2i across c and 0.79 + 5.6i along c."]}, "run_times": {"this_property": ["r²SCAN single point with independent-particle optics (8 atoms, 384 k-points, 192-point k-mesh for the optics, 122 bands, k·p interpolation between the k-points): 45 s on 4 vCPUs (AMD EPYC)."]}}